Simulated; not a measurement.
{"reaction": "SiMe3(NEt2) + NH3 → SiMe3(NH2) + HNEt2", "what": "Exchange of NEt2 in (diethylamino)trimethylsilane with NH3, in the gas", "ligands": {"Me": "methyl", "NEt2": "diethylamido", "NH2": "amido"}, "about": "Each species is calculated as one uncharged molecule in vacuum, in its lowest form found, whatever its form in a real solid, liquid or vapour. Molecules are chosen to fill series, and some have never been made.", "series": ["Exchange of X in SiMe3X with NH3, in the gas", "Exchange of NEt2 in Si(NEt2)Z3 with NH3, in the gas", "Exchange of NEt2 in SiMe3(NEt2) with a co-reactant, in the gas"], "method": {"program": "The DFT code, in Gaussian basis sets, with all electrons and scalar relativity (X2C).", "structures": "Shapes, conformers and spins were searched with the learned potential OrbMol-v2. The lowest few of each spin were then relaxed in PBE0-D3(BJ), which also gave the harmonic vibrations. That used x2c-TZVPPall on C and H, and the energies' basis on other atoms.", "energies": "Single points on those structures, each with a search for lower electronic states, in x2c-TZVPPall (quadruple zeta from K on) with added diffuse functions, and with no counterpoise correction. Open shells are unrestricted, and so is a singlet where that lowers it. Each species has the spin that is lowest in ωB97M-V, which is the main method. ωB97M(2) is a double hybrid.", "CCSD(T)": "On restricted Hartree–Fock orbitals, in x2c-TZVPPall, plus MP2's change on going to x2c-QZVPPall with added diffuse functions. Hf to Hg instead have cc-pwCVTZ-PP and cc-pwCVQZ-PP, with core potentials. The valence is correlated, with any shells just under it, and the rest is frozen. It isn't extrapolated to a complete basis.", "thermal_terms": "An ideal gas at 1 bar, of rigid rotors with PBE0-D3(BJ)'s unscaled harmonic vibrations. The entropy of modes under about 100 cm⁻¹ is damped by Grimme's formula. Only one conformer counts, so entropies and free energies of floppy molecules are rough. All the methods share these terms, and the spin–orbit shift.", "charges_and_bond_orders": "Intrinsic charges and spin populations come from the DFT code's own form of intrinsic atomic orbitals, and bond orders are Wiberg–Mayer indices in similar orbitals.", "spin_orbit_coupling": "Only degenerate radicals' first-order lowering is counted, from their PBE0 orbitals, or for a free atom from the DFT code's built-in PBE atom."}, "check_against_measurements": "This reaction counts as unchecked, as the check had too few cases like it. On 30 measured exchange enthalpies (nearly all the mean, per ligand, of replacing all of a centre's halides, methyls or hydrides with HF or water), ωB97M-V is off by a mean of 5 kJ/mol (11%), and passes the marks that were set beforehand.", "check_of_the_search": "Of 139 random reactions that were searched again, with 2.5 times the effort and other random starts, 0 of 263 species and 2 of 32 saddles came out over 4 kJ/mol lower. The largest fall in a barrier was 41 kJ/mol (13%). The reaction enthalpies moved by a mean of 0.1 kJ/mol (0.04%). That leaves out 1 whose repeat hadn't ended.", "products_less_reactants": {"enthalpy_at_298_K_kJ_per_mol": {"ωB97M-V": -2.3, "PBE0-D3(BJ)": -3.2, "r²SCAN-D4": -5.6, "ωB97M(2)": -2.8, "CCSD(T)": -1.3}, "agreement": "The 5 values leave its sign open, as at least one is within 4 kJ/mol of zero. They span 4 kJ/mol.", "its_parts_kJ_per_mol": {"ωB97M-V electronic energy": -2.5, "spin–orbit shift": 0.0, "PBE0-D3(BJ) zero-point energy": 3.1, "heating to 298 K": -2.9}, "PBE0-D3(BJ)_entropy_at_298_K_J_per_mol_K": 32, "ωB97M-V_Gibbs_energy_at_1_bar_kJ_per_mol": {"298 K": -12, "500 K": -20, "700 K": -29}, "D3(BJ)_dispersion's_part_of_PBE0's_value_kJ_per_mol": 14.8}, "barrier": {"path": "One step, in the reactant's spin, in which one molecule of the co-reactant binds to the centre, and passes a hydrogen to the leaving ligand's donor atom. No other mechanism was searched, and one may be faster. Any complex of the two reactants isn't calculated here. Where a Lewis acid meets a base such as NH3 or H2O, the barrier from their complex can be higher by 100 kJ/mol or more.", "search": "It's the lowest found in 32 tries with the learned potential OrbMol-v2, refined in PBE0-D3(BJ). Only the potential's own saddle, which lies close by, was followed downhill to both sides.", "check_against_measurements": "This kind of step is unchecked, as the check had no such case. A check on 9 measured activation energies (of β-hydride elimination from alkyls of B, Al and Ga, and of the decay of SiH4, Si2H6 and GeH4) missed its marks, as only 5 gave a saddle in PBE0. With ωB97M-V added for such saddles, 9 of the same cases give one, and ωB97M-V is off by a mean of 10 kJ/mol (6.3%), and most on Si2H6, whose saddle lies under its products. Its changes between like molecules are 83% off, and too few are clear for a verdict.", "from_the_separate_reactants_to_the_saddle_without_tunnelling": {"enthalpy_at_298_K_kJ_per_mol": {"ωB97M-V": 139.8, "PBE0-D3(BJ)": 130.4, "r²SCAN-D4": 128.6, "ωB97M(2)": 141.8, "CCSD(T)": 140.4}, "agreement": "The 5 values agree on its sign. They span 13 kJ/mol, or 9% of ωB97M-V's.", "its_parts_kJ_per_mol": {"ωB97M-V electronic energy": 145.8, "spin–orbit shift": 0.0, "PBE0-D3(BJ) zero-point energy": -0.4, "heating to 298 K": -5.6}, "PBE0-D3(BJ)_entropy_at_298_K_J_per_mol_K": -167, "ωB97M-V_Gibbs_energy_at_1_bar_kJ_per_mol": {"298 K": 189, "500 K": 223, "700 K": 256}, "D3(BJ)_dispersion's_part_of_PBE0's_value_kJ_per_mol": -15.2}, "saddle_in_PBE0-D3(BJ)": {"imaginary_wavenumber_cm⁻¹": 1021, "breaking": [{"bond": "N–H", "length_Å": 1.383, "order": 0.36}, {"bond": "Si–N", "length_Å": 1.921, "order": 0.57}], "forming": [{"bond": "N–H", "length_Å": 1.194, "order": 0.5}, {"bond": "Si–N", "length_Å": 2.119, "order": 0.39}], "moving_hydrogen's_intrinsic_charge_e": 0.3, "centre's_intrinsic_charge_e": 1.25, "atoms_Å": "Si 0.000 0.000 0.000; C -0.229 0.785 -1.747; H -1.189 1.288 -1.895; H 0.561 1.503 -1.992; H -0.170 -0.011 -2.497; C -1.492 -1.155 0.030; H -1.174 -2.155 0.332; H -1.991 -1.220 -0.938; H -2.230 -0.826 0.767; C 1.753 -0.666 -0.240; H 2.476 -0.100 0.354; H 2.076 -0.630 -1.282; H 1.800 -1.698 0.115; C -2.375 2.281 2.137; C -1.647 2.209 0.808; N -0.293 1.653 0.933; C 0.780 2.633 0.776; C 0.782 3.707 1.847; H -2.466 1.289 2.582; H -3.381 2.683 1.999; H -1.847 2.916 2.849; H -2.223 1.595 0.112; H -1.586 3.201 0.350; H 1.729 2.091 0.807; H 0.714 3.087 -0.218; H 1.626 4.383 1.698; H -0.128 4.308 1.821; H 0.870 3.265 2.841; N 0.238 -0.387 2.070; H -0.104 0.938 1.870; H 1.155 -0.642 2.411; H -0.428 -1.010 2.506"}}, "rates": {"method": "Transition-state theory for this one path, with no tunnelling or recrossing, for a free precursor molecule in 100 Pa of the co-reactant. It's capped where the step or its reverse would outrun the collisions of hard spheres 5 Å across. Where the two bind by over about 90 kJ/mol, most of the precursor can be held as their complex, and reacts more slowly than this. It's the forward rate alone, in the high-pressure limit, so a small molecule at a reactor's pressure can be far slower, and a surface far faster. The rates aren't checked against measurements, and an error of 10 kJ/mol changes one 8-fold at 300 °C. The methods share their entropies, whose error can be tenfold too, and isn't in the spread.", "200 °C": {"log10_of_the_rate_per_s": {"ωB97M-V": -14.1, "PBE0-D3(BJ)": -13.1, "r²SCAN-D4": -12.9, "ωB97M(2)": -14.4, "CCSD(T)": -14.2}, "spread_across_methods_in_powers_of_ten": 1.5, "in_ωB97M-V": {"set_by": "the saddle", "ΔH_kJ_per_mol": 140, "log10_of_the_prefactor_of_exp(−ΔH/RT)_per_s": 1.3}}, "300 °C": {"log10_of_the_rate_per_s": {"ωB97M-V": -11.4, "PBE0-D3(BJ)": -10.5, "r²SCAN-D4": -10.3, "ωB97M(2)": -11.5, "CCSD(T)": -11.4}, "spread_across_methods_in_powers_of_ten": 1.2, "in_ωB97M-V": {"set_by": "the saddle", "ΔH_kJ_per_mol": 141, "log10_of_the_prefactor_of_exp(−ΔH/RT)_per_s": 1.5}}, "400 °C": {"log10_of_the_rate_per_s": {"ωB97M-V": -9.4, "PBE0-D3(BJ)": -8.6, "r²SCAN-D4": -8.5, "ωB97M(2)": -9.5, "CCSD(T)": -9.4}, "spread_across_methods_in_powers_of_ten": 1.0, "in_ωB97M-V": {"set_by": "the saddle", "ΔH_kJ_per_mol": 142, "log10_of_the_prefactor_of_exp(−ΔH/RT)_per_s": 1.6}}}, "species": [{"species": "SiMe3(NEt2)", "name": "(diethylamino)trimethylsilane", "formula": "C7H19NSi", "spin": "singlet", "starts_relaxed": {"by the learned potential": 36, "by DFT, until clearly higher": 3}, "in_PBE0-D3(BJ)": {"bonds_to_the_centre": [{"ligand": "Me", "count": 3, "distances_Å": {"Si–C": 1.878}, "bond_order": 0.84, "relaxed_force_constant_N_per_m": 275, "ligand's_intrinsic_charge_e": -0.32}, {"ligand": "NEt2", "count": 1, "distances_Å": {"Si–N": 1.729}, "bond_order": 0.85, "relaxed_force_constant_N_per_m": 401, "ligand's_intrinsic_charge_e": -0.35}], "angles_degrees": {"C–Si–C": [108, 109, 110], "C–Si–N": [109, 112]}, "centre's_charge_e": {"intrinsic": 1.28, "Bader": 2.94}, "dipole_moment_D": 0.32, "highest_filled_level_eV": -5.93, "orbital_gap_eV": 5.69, "zero_point_energy_kJ_per_mol": 656.9, "entropy_at_298_K_J_per_mol_K": 484, "strongest_harmonic_infrared_bands_[cm⁻¹,km/mol]": [[852, 158], [862, 114], [1224, 86], [1270, 104], [3120, 133]], "atoms_Å": "Si 0.000 0.000 0.000; C -1.567 -0.393 -0.958; H -1.468 -0.116 -2.010; H -2.422 0.154 -0.552; H -1.801 -1.460 -0.919; C 1.383 -1.047 -0.708; H 1.594 -0.787 -1.748; H 2.304 -0.913 -0.137; H 1.117 -2.107 -0.684; C -0.265 -0.419 1.804; H 0.626 -0.212 2.400; H -0.492 -1.484 1.901; H -1.101 0.134 2.236; C 2.299 2.632 -1.448; C 0.838 2.213 -1.400; N 0.438 1.669 -0.117; C 0.115 2.653 0.892; C -1.288 3.236 0.775; H 2.551 3.064 -2.420; H 2.521 3.380 -0.684; H 2.948 1.773 -1.272; H 0.201 3.066 -1.668; H 0.658 1.465 -2.179; H 0.235 2.204 1.881; H 0.849 3.466 0.848; H -1.451 3.683 -0.207; H -2.042 2.458 0.915; H -1.456 4.010 1.528"}}, {"species": "NH3", "name": "ammonia", "formula": "H3N", "smiles": "N", "spin": "singlet"}, {"species": "SiMe3(NH2)", "name": "aminotrimethylsilane", "formula": "C3H11NSi", "spin": "singlet", "starts_relaxed": {"by the learned potential": 24, "by DFT, until clearly higher": 1}, "in_PBE0-D3(BJ)": {"bonds_to_the_centre": [{"ligand": "Me", "count": 3, "distances_Å": {"Si–C": 1.869}, "bond_order": 0.88, "relaxed_force_constant_N_per_m": 289, "ligand's_intrinsic_charge_e": -0.3}, {"ligand": "NH2", "count": 1, "distances_Å": {"Si–N": 1.732}, "bond_order": 0.88, "relaxed_force_constant_N_per_m": 368, "ligand's_intrinsic_charge_e": -0.38}], "angles_degrees": {"C–Si–C": [109, 112], "C–Si–N": [107, 114]}, "centre's_charge_e": {"intrinsic": 1.31, "Bader": 2.94}, "dipole_moment_D": 0.71, "highest_filled_level_eV": -6.98, "orbital_gap_eV": 6.68, "zero_point_energy_kJ_per_mol": 358.1, "entropy_at_298_K_J_per_mol_K": 376, "strongest_harmonic_infrared_bands_[cm⁻¹,km/mol]": [[397, 173], [853, 102], [903, 303], [1272, 97], [3123, 52]], "atoms_Å": "Si 0.000 0.000 0.000; C 1.824 -0.178 -0.367; H 2.360 -0.577 0.496; H 2.266 0.786 -0.629; H 1.992 -0.854 -1.210; C -0.301 1.080 1.496; H 0.221 0.689 2.372; H -1.366 1.134 1.735; H 0.047 2.100 1.318; C -0.840 0.781 -1.486; H -1.915 0.887 -1.319; H -0.703 0.169 -2.381; H -0.436 1.774 -1.696; N -0.593 -1.580 0.391; H -1.517 -1.683 0.777; H -0.386 -2.355 -0.218"}}, {"species": "HNEt2", "name": "diethylamine", "formula": "C4H11N", "smiles": "CCNCC", "spin": "singlet"}], "run_times": ["search over shapes, conformers and spins, with the learned potential OrbMol-v2, 4 runs (4 to 28 atoms): 11 to 100 s each on 4 vCPUs (AMD EPYC, Intel Xeon).", "PBE0-D3(BJ) relaxations and vibrations, in the DFT code (28 atoms): 122 s on 8 vCPUs (AMD EPYC).", "single points in four functionals, with PBE0's charges and bond orders, in the DFT code (28 atoms): 122 s on 8 vCPUs (AMD EPYC).", "PBE0-D3(BJ) relaxations and vibrations, in the DFT code, 3 runs (4 to 16 atoms): 7 to 40 s each on 4 vCPUs (AMD EPYC).", "single points in four functionals, with PBE0's charges and bond orders, in the DFT code, 3 runs (4 to 16 atoms): 15 to 86 s each on 4 vCPUs (AMD EPYC).", "CCSD(T) in a triple-zeta basis, and MP2 in a quadruple-zeta one, in the DFT code, 2 runs (28 to 32 atoms): 23 to 41 s each on one H200.", "CCSD(T) in a triple-zeta basis, and MP2 in a quadruple-zeta one, in the DFT code (4 atoms): 3 s on 4 vCPUs (AMD EPYC).", "CCSD(T) in a triple-zeta basis, and MP2 in a quadruple-zeta one, in the DFT code, 2 runs (16 atoms): 30 to 33 s each on 16 vCPUs (AMD EPYC).", "search for the saddle point, with the learned potential OrbMol-v2 (32 atoms): 870 s on 4 vCPUs (AMD EPYC).", "PBE0-D3(BJ) saddle search and vibrations, in the DFT code (32 atoms): 72 s on 16 vCPUs (AMD EPYC).", "single points in four functionals, with PBE0's charges and bond orders, in the DFT code (32 atoms): 80 s on 16 vCPUs (AMD EPYC)."]}